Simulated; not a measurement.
{"formula": "CuInSiS4", "space_group": "I-4", "property": "point defect", "of": {"defect": "Si on In's site"}, "method": {"name": "HSE06 supercell at one k-point, with the atoms held where r²SCAN left them after a search in PBEsol, and corrected for its size", "program": "VASP 6.6.1, with our DFT code for the band gap and the permittivities, and pydefect 0.10.1 for the correction"}, "notes": ["Charges from +1 to −1 were calculated, in a supercell of 56 atoms whose images lie 11.2 Å apart. There, at one mean-value k-point, away from Γ, VASP relaxed ten defect structures with PBEsol, and then, with r²SCAN, the best at each charge that the defect held. A relaxation stops, often at its first step in the second functional, once it is predicted to gain under 4 meV more in the first or 8 meV in the second, and that gain is counted. One that runs out of steps may have up to 50 meV left. The size correction (after Kumagai and Oba) uses a static permittivity of 8.7 to 9.6 by axis.", "Only the nearest neighbours are listed, so longer bonds may be left out.", "The remaining notes are on the crystal's structure and ground state.", "r²SCAN puts Cu's and Ag's filled d levels too high, so such a compound's gap is typically 0.6 to 1.1 eV too narrow, and can close."], "caution": "Some of these results are doubtful; see the notes after them.", "structure": {"cell": {"a": 5.597, "c": 9.74}, "sites": [["Cu", "2a", 0, 0, 0], ["In", "2b", 0, 0, 0.5], ["Si", "2c", 0, 0.5, 0.25], ["S", "8g", 0.2167, 0.2547, 0.1375]], "relaxed_in": "r²SCAN", "starting_structure": "a calculated one, made by putting other elements into a structure from the Materials Project or the Crystallography Open Database and relaxing it with the learned potential PET-OMat"}, "values": {"host_band_gap_eV": 2.72, "stable_charges": null, "transition_levels": [{"charges": "+1/-1", "above_valence_band_eV": null, "below_conduction_band_eV": null}]}, "ground_state": {"method": "r²SCAN", "program": "our DFT code", "energy_above_hull_meV_per_atom": 0, "magnetic_order": "none"}, "notes_on_the_results": {"notes": ["VASP then ran HSE06 on four of the defect's structures and on the perfect cell, with the atoms held. Those are the states that were stable in r²SCAN or might become so, and the hybrid hasn't tested any other charge. The valence-band top is the perfect cell's highest level, moved by r²SCAN's step from its k-point to the true top, and the gap of 2.7 eV is HSE06's by our DFT code.", "As the Fermi level rises through the gap, the defect's charge seems to go from +1 to −1. (+1/−1) isn't settled: at a charge of 0, the study in r²SCAN, with self-interaction taken out, traps its electron, and the hybrid binds it less than that study does, and by under 0.6 eV if at all, on a structure from that study. Whatever that state's energy, the charges +1 and −1 cross 2.36 eV above the valence-band top and 0.36 eV below the conduction-band bottom, so the donor level is at least that deep. The charge of −1 may not be stable at all, since the state at a charge of 0 may lie lower.", "Counting from the valence-band top, the study from r²SCAN's energies, in the same gap, has (+1/0) at 2.23 eV; (0/−1) at 2.33 eV. That study's energy at a charge of 0 isn't plain r²SCAN's, whose self-interaction tends to spread a carrier. The trapped electron's energy is taken from its orbital, as calculated in the same structure without that carrier. Not all of that study's levels are settled.", "At a charge of +1, it has 4 S at 2.19 Å, where In had 4 S at 2.49 Å. At a charge of −1, it has 3 S at 2.31 to 2.37 Å, where In had 4 S at 2.49 Å (of which 1 S is now 3.09 Å away), and one S atom has moved 0.8 Å away from the defect's site.", "With self-interaction taken out, the study in r²SCAN traps an electron 0.49 eV from the conduction-band bottom, at a charge of 0. Methods can differ by half an eV or more on such a carrier, even on one structure.", "These further numbers aren't settled. A state at a charge of 0 isn't counted, since a carrier is bound less than in r²SCAN with its self-interaction taken out. If it is counted, then by HSE06's own states, at +1, 0 and −1, the metastable (+1/0) lies 0.14 eV below the conduction-band bottom.", "HSE06 often makes so wide a gap too narrow, by a few tenths of an eV or, in the widest, by over 2 eV, so levels may lie further from one edge or both than is given, and one just inside the true gap may be missed."], "on_the_method": {"known_error": "This sort of defect wasn't checked systematically, but donors' levels deeper than 0.1 eV were 0.3 eV from measured ones on average, and anion vacancies' 0.5 eV."}}, "run_times": {"this_property": ["Our DFT code, r²SCAN single point (7 atoms, 4×4×4 k-mesh): 5 s on 4 vCPUs (Intel Xeon 6975P-C).", "Our DFT code, HSE06 single point with band energies (7 atoms, 4×4×4 k-mesh, bands at 1 k-point): 21 s on 16 vCPUs (AMD EPYC).", "Our DFT code, r²SCAN single point with band energies (7 atoms, 128 k-points, bands at 4 k-points): 6 s on 4 vCPUs (Intel Xeon 6975P-C).", "Our DFT code, r²SCAN DFPT Γ-point phonons, permittivity and Born charges with their ground state (7 atoms, 5×5×5 k-mesh, further k-points of its own for the field's response): 25 s on 16 vCPUs (AMD EPYC).", "pydefect, finite-size charge corrections, 18 runs: 2 to 3 s each on 4 vCPUs (Intel Xeon), summing to 37 s.", "Its runs, timed or not, include those on the perfect crystal, and the semilocal search for the defect's structures."]}}